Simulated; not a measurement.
{"formula": "Y2Zn2Ga", "space_group": "Cmmm", "property": "relaxed structure and formation energy", "method": {"name": "r²SCAN", "program": "dft", "known_error": "On alloys and other crystals with few anions or none in our tests, it missed measured formation enthalpies by 0.05 eV per atom and volumes by 1.5% on average. Its competing phases and elements may have used any of our builds. Put on one zero, their energies agreed within 0.13 meV per atom in nine of ten, but about one magnetic run in fifty ended in another state."}, "notes": ["A learned potential took the relaxation's first steps, and DFT finished it. No distortion of lower symmetry was looked for, except any that an order of spins or orbitals brings, so the crystal may be unstable against one.", "The hull is built from a list of measured and predicted phases of these elements, in the same method. Most of those were relaxed by a learned potential and then loosely by DFT, which in a few left the potential's cell as it was.", "In our tests the cohesive energies of 22 transition metals missed by 0.4 eV per atom on average, and a compound carries its elements' errors in proportion.", "The states at the Fermi level are averaged over about 0.1 eV.", "The formation energy is relative to hcp Y (ferromagnetic in r²SCAN, unlike the real metal; the moments lower that metal by about 40 meV per Y atom), hcp Zn and α-Ga.", "Our list of phases has no other structure of this formula, so none was compared."], "values": {"formation_energy_eV_per_atom": -0.482, "energy_above_hull_meV_per_atom": 95, "cohesive_energy_eV_per_atom": 3.29, "band_gap_eV": 0.0, "states_at_fermi_level_per_eV_per_atom": 0.74, "unenhanced_sommerfeld_coefficient_mJ_per_K2_per_mol_of_atoms": 1.74, "density_g_per_cm3": 5.99, "volume_Å3_per_atom": 20.98, "magnetic_order": "none", "dimensions_of_bonding": 3, "is_polar": false, "nearest_neighbours_Å": {"Zn–Zn": 2.54, "Zn–Ga": 2.75, "Y–Zn": 3.01}, "neighbours": {"Y": "6 Zn (4 at 3.01 and 2 at 3.02 Å), 4 Ga at 3.24 Å and 3 Y (1 at 3.27 and 2 at 3.56 Å)", "Zn": "2 Zn at 2.54 Å, 1 Ga at 2.75 Å and 6 Y (4 at 3.01 and 2 at 3.02 Å)", "Ga": "2 Zn at 2.75 Å (180° apart) and 8 Y at 3.24 Å"}, "shortest_distances_of_other_pairs_Å": {"Ga–Ga": 3.56}, "lowest_mixture_of_other_formulas": [{"formula": "YZn2", "space_group": "Imma", "share_of_atoms": 0.6, "formation_energy_eV_per_atom": -0.453, "structure_is_by_analogy": true}, {"formula": "YGa", "space_group": "Cmcm", "share_of_atoms": 0.4, "formation_energy_eV_per_atom": -0.764, "structure_is_from": "the Materials Project"}], "energy_above_that_mixture_meV_per_atom": 95}, "structure": {"cell": {"a": 4.326, "b": 13.639, "c": 3.555}, "sites": [["Y", "4i", 0, 0.1197, 0], ["Zn", "4j", 0, 0.2985, 0.5], ["Ga", "2c", 0.5, 0, 0.5]], "relaxed_in": "r²SCAN", "before_relaxation": {"source": "a calculated one from the Alexandria database", "space_group": "Cmmm", "cell": {"a": 4.373, "b": 13.841, "c": 3.525}, "sites": [["Y", "4i", 0, 0.1184, 0], ["Zn", "4j", 0, 0.2988, 0.5], ["Ga", "2c", 0.5, 0, 0.5]]}}, "notes_on_the_results": {"notes": ["No lower state came from starting with parallel or opposed spins. The first, coarse run had moments, which died in the relaxation."]}, "run_times": {"relaxation_and_ground_state": ["The learned potential PET-MAD, first guess at the structure, which DFT may not use (5 atoms): 9 s on 4 vCPUs (AMD EPYC).", "r²SCAN single point, 11 runs: from 9 s (5 atoms, 320 k-points, light settings) to 26 s (5 atoms, 320 k-points, spin-polarised, light settings) on 4 vCPUs (Intel Xeon), summing to 3.0 min.", "r²SCAN single point, 2 runs (10 atoms, spin-polarised, light settings): 4 s (168 k-points) and 9 s (192 k-points) on 16 vCPUs.", "r²SCAN relaxation, 3 runs (5 atoms): from 5 s (336 k-points, spin-polarised, 5 steps) to 23 s (864 k-points, 4 steps) on 16 vCPUs, summing to 44 s.", "r²SCAN single point with band energies (5 atoms, 432 k-points, bands at 358 k-points): 25 s on 4 vCPUs (Intel Xeon).", "Together these used 30 vCPU-minutes."]}}